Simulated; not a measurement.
{"formula": "La3Ga2Ge4", "space_group": "C2/m", "property": "optical response and colour of a metal", "method": {"name": "r²SCAN", "program": "dft", "known_error": "In our tests on 21 metals, its reflectance near 633 nm missed the measured one by 4 percentage points in the median, but by 19 to 28 in copper, TiN and AuAl₂, and in an earlier test by 38 in VN."}, "notes": ["The spectrum is that of independent particles, without local fields or spin–orbit coupling. The free electrons' damping isn't calculated, but taken as 0.1 eV. The transitions between bands are smeared by 0.1 eV, and their lifetimes, which would smooth peaks and dips, are left out.", "A reflectance is a flat surface's at normal incidence, and the colour is that of its mirror reflection in daylight. They and ε are means over polarisations. The film is free-standing and has that mean ε, and the sunlight is AM1.5G. The sphere is far smaller than the wavelength, and a value for a range is a mean over photon energy. The dip is the lowest clear local minimum from 390 to 750 nm, and its place is only rough.", "r²SCAN misplaces the f levels of La, so the transitions from or to them are unreliable.", "The lowest plasmon is taken as the first energy at which ε₁ rises through zero with an ε₂ under 2, or under 5 if that zero is sharp. The strongest peak of energy loss can lie far higher. Over 8 eV ε₁ often grazes zero, so the plasmon can be many eV wide, and another zero could have counted. Its energy hasn't been tested against measurement."], "structure": {"cell": {"a": 11.679, "b": 4.279, "c": 8.639, "beta": 96.32}, "sites": [["La", "2a", 0, 0, 0], ["La", "4i", 0.3323, 0, 0.3313], ["Ga", "4i", 0.3611, 0, 0.6917], ["Ge", "4i", 0.0323, 0, 0.3637], ["Ge", "4i", 0.2995, 0, 0.964]], "relaxed_in": "r²SCAN", "starting_structure": "a calculated one from the Alexandria database"}, "values": {"unscreened_plasma_energy_of_free_electrons_eV": 3.66, "least_unscreened_plasma_energy_over_polarisations_eV": 2.88, "polarisation_of_plasmon_and_onset": "in the direction in which the crystal conducts best", "lowest_plasmon_eV": 13.27, "interband_onset_eV": null, "reflectance_percent": {"450 nm": 45, "550 nm": 48, "633 nm": 51, "650 nm": 51}, "permittivity_at_633_nm": {"ε1": 1.5, "ε2": 18}, "dip_in_reflectance": {"wavelength_nm": 460, "reflectance_percent": 45}, "interband_ε2": {"0.5 eV": 40, "0.75 eV": 29, "1 eV": 27, "1.25 eV": 24, "1.5 eV": 23, "2 eV": 18, "3 eV": 16, "5 eV": 8.2}, "colour_CIELAB": {"L*": 75, "a*": 1, "b*": 3, "C*": 3}, "sunlight_absorbed_by_an_opaque_piece_percent": 46, "daylight_through_a_10_nm_film_percent": 27, "width_of_hyperbolic_range_eV": 0.0, "absorption_of_a_small_sphere_in_water_um2_per_um3": {"400 to 700 nm": 14, "700 to 1350 nm": 5.5}, "mean_interband_ε2_from_800_to_2500_nm": 27}, "ground_state": {"method": "r²SCAN", "program": "dft", "energy_above_hull_meV_per_atom": 31, "magnetic_order": "none"}, "notes_on_the_results": {"notes": ["The free electrons' plasma energy is 3.66 eV (4.2 along b, 3.8 at 18° from c and 2.9 at 24° from a). The plasmon is given for light polarised in the direction in which the crystal conducts best. That polarisation's ε₁ first rises through zero at 1.98 eV, but with an ε₂ of 19 that is too damped to count as a plasmon. The lowest zero that is sharp, or has little loss, is the plasmon at 13.27 eV.", "For light polarised in the direction in which the crystal conducts best, the ε₂ of the transitions between bands is already over 1 at 0.3 eV, the lowest energy that is looked at, so no onset is given. A clear window, in which it stays under 1 just above the plasmon, is looked for only where the plasmon lies under 5 eV.", "At 633 nm, depending on the polarisation, the reflectance runs from 47 to 53%, a contrast of 6 points.", "The absorption of a small sphere of it in water has no strong, clear peak between 0.5 and 5 eV, but rises to 63 μm² per μm³ by 5 eV. The sphere's plasmon needs ε₁ near −3.5 and a small ε₂.", "From 0.66 eV to 1.97 eV, ε₁ is negative for one polarisation and positive for another, and that is the widest of several such stretches. But to count as hyperbolic it has to be larger in size than ε₂ in both, and no such range is 0.05 eV wide. Within that stretch it comes nearest at 0.82 eV, where ε is −12 + 35i along b and 7.1 + 21i at 46° from a."]}, "run_times": {"this_property": ["r²SCAN single point with independent-particle optics (9 atoms, 300 k-points, 157 bands, k·p interpolation between the k-points): 4.3 min on 4 vCPUs (Intel Xeon)."]}}